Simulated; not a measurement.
{"material": "amorphous SiO₂/largely crystalline HfO₂ with an oxide layer of 75% Ga and 25% Pr", "family": "dipole layers between amorphous silica and largely crystalline hafnia", "design": {"dopant": "Ga", "codopant": "Pr", "share": 25}, "added_cations_1e14_per_cm2": {"Ga": 5.44, "Pr": 1.81}, "method": "Learned potentials made this structure. NEP89 quenched the two films, and PET-MAD relaxed them, and then, with every mass set to 25 u, melted the middle of the stack at 5000 K, held it at 3200 K for 4.5 ps, cooled it to 1400 K in 9 ps and then to 100 K, and relaxed it. r²SCAN in our DFT code at 500 eV (PAW, Γ point, dipole correction) then relaxed it for up to 12 steps, towards 0.12 eV/Å. Atoms tagged 0 stayed where the potentials put them, and those tagged 2 moved as one body. The undoped stacks' and crystalline oxides' values were calculated beforehand in our DFT code, with the same PAW files. A threshold shift is the vacuum step of a blank, which is the same stack with a layer of HfO₂, less this stack's. The learned potential is poor for open 4f shells, so it melted La in place of Pr, and only the DFT relaxation tells the two apart. There Pr is trivalent, with its 4f electrons held in the core, so their levels are left out of the gap.", "check_against_measurements": "This method missed its check: for six elements, differences between mean shifts were 0.32 V off, where 0.25 was allowed and predicting no change gives 0.44. That supports a large change's direction, and not its size. The other quantities are unchecked. No measured shift was compared for Ga. No measured shift was compared for Pr.", "limits": "There is no silicon channel, gate metal or fixed charge, and the layer was put at the interface by hand. The potentials have no explicit long-range electrostatics. PET-MAD's energies favour large dipoles more than r²SCAN's do, so it probably exaggerates differences between layers. The slab's free faces can set its gap. The melt's height is fixed by an assumed volume for each oxide, which the added thickness mostly repeats.", "note": "This is one small glass. Its step scatters from glass to glass by 0.6 to 1.2 V, depending on the layer, so only the mean of many is a prediction. A state's shares are as our DFT code divides it among the atoms, and another division would give other shares.", "caution": "Some of these results are doubtful; see the notes after them.", "zero_of_the_shifts": "The blank only adds HfO₂ to HfO₂, which should shift nothing, yet its vacuum step lies 0.26 ± 0.05 V from that of the stack with no layer, for an unknown cause. So the zero of these shifts is unsure by about that much, and those from the blank were mostly more negative than the measured ones. This layer's mean shift is negative from the blank and positive from the stack with no layer, so the calculation doesn't show which way it moves a threshold.", "threshold_shift_of_all_cells_V": {"mean": -0.034, "standard_error": 0.068, "cells": 127, "mean_from_the_stack_with_no_layer": 0.227}, "r2SCAN": {"vacuum_step_hafnia_less_silica_eV": -1.435, "slab_gap_eV": 3.864, "highest_filled_state_shares": {"O": 0.95, "Si": 0.05, "Hf": 0.0, "Pr": 0.0, "Ga": 0.01}, "lowest_empty_state_shares": {"O": 0.58, "Si": 0.06, "Hf": 0.03, "Pr": 0.02, "Ga": 0.31}, "threshold_shift_V": 0.333, "largest_force_left_eV_per_angstrom": 2.803, "dopants": {"Ga": {"effective_coordination_number": 3.91, "oxygen_bond_angstrom": 1.841, "share_of_its_oxygens_on_Si": 0.59, "share_of_its_oxygens_on_Hf": 0.29}, "Pr": {"effective_coordination_number": 6.08, "oxygen_bond_angstrom": 2.41, "share_of_its_oxygens_on_Si": 0.18, "share_of_its_oxygens_on_Hf": 0.64}}, "Si_O_Si_bridges": 43, "oxygens_on_one_Si": 11, "O_O_bonds": 0}, "structure_from_the_learned_potentials": {"cell_angstrom": [10.5, 10.5, 29.0], "elements": "O Si O Si O O Si Si O Si O Si O O O O Si O O O O Si Si O O O Si O O O O O Si O O O O Si O O O O Si O O Si Si Si O O O Si O O Si O O O O O O Si Si O O O O O Si Si Si Si O O O O O Hf O Hf O Hf O O O O Hf O O O Hf O O O Hf Hf O O O O O Hf O O O Hf O O O O O Hf Hf Hf Hf Hf Hf O O Hf O O O O Hf Hf O Hf O O Hf O Hf O O O O Hf Hf Hf O O O O O Pr O Ga O Pr O Ga O O Ga O Ga O O O O Ga Ga O", "tags": "11000111100000111010100001100110101010001001010000001100100111111111110012121112111122121221121111122122122212211212212221221212222211112212121111111111111111111111", "positions_angstrom": [[2.067, 8.545, 13.152], [7.393, 4.844, 11.956], [5.775, 4.204, 5.611], [0.482, 7.724, 6.255], [7.397, 4.171, 7.621], [2.891, 3.823, 10.059], [5.879, 0.895, 10.128], [3.572, 8.87, 12.603], [7.192, 8.331, 17.919], [7.151, 4.893, 6.174], [1.87, 5.605, 8.49], [2.647, 4.184, 8.5], [4.549, 8.046, 6.512], [10.038, 4.964, 7.486], [6.626, 2.252, 9.609], [7.131, 5.182, 10.389], [6.402, 6.534, 9.84], [0.224, 9.252, 5.71], [7.582, 7.663, 9.781], [6.677, 8.81, 7.625], [1.986, 4.406, 16.023], [1.114, 0.074, 6.163], [10.056, 5.0, 5.855], [2.691, 8.866, 8.416], [0.391, 0.531, 7.531], [8.936, 5.299, 12.368], [2.302, 3.953, 11.6], [0.072, 7.45, 7.83], [1.223, 1.496, 5.382], [10.096, 5.629, 9.916], [0.275, 0.179, 12.094], [8.544, 4.627, 5.35], [3.129, 9.877, 9.676], [0.797, 4.043, 5.374], [1.176, 2.585, 11.302], [3.434, 2.932, 5.666], [6.897, 10.166, 9.95], [5.918, 7.465, 7.144], [4.088, 4.281, 7.765], [10.306, 6.548, 5.372], [3.539, 5.187, 12.075], [8.363, 1.619, 7.716], [0.286, 5.98, 8.511], [7.441, 3.264, 12.245], [2.669, 10.062, 6.216], [1.098, 5.815, 16.079], [9.507, 0.617, 8.338], [7.537, 9.067, 8.971], [5.611, 6.534, 8.436], [2.092, 7.518, 6.203], [8.942, 9.605, 8.443], [4.738, 3.371, 6.569], [0.211, 0.402, 18.054], [9.911, 1.195, 9.811], [7.131, 2.637, 8.106], [1.788, 3.089, 7.628], [1.059, 4.998, 12.008], [5.706, 2.26, 7.339], [6.842, 6.506, 6.207], [6.168, 5.506, 12.816], [4.442, 0.392, 9.524], [6.802, 1.922, 12.852], [4.754, 6.199, 12.248], [5.219, 6.87, 10.85], [2.925, 3.032, 12.957], [3.442, 8.974, 10.99], [5.807, 1.2, 11.739], [1.875, 0.322, 10.01], [0.709, 1.148, 10.804], [10.277, 5.852, 11.508], [1.808, 2.898, 5.99], [3.081, 8.616, 6.85], [8.74, 10.435, 16.268], [1.931, 8.995, 23.646], [7.063, 0.322, 18.112], [5.431, 8.993, 23.641], [5.465, 7.942, 19.72], [0.15, 6.9, 19.442], [1.884, 5.446, 19.943], [3.682, 2.596, 23.208], [0.168, 3.269, 18.052], [3.645, 1.628, 19.548], [8.941, 7.997, 19.719], [10.305, 8.868, 14.233], [3.684, 4.065, 21.817], [7.183, 4.064, 21.826], [5.371, 4.266, 18.475], [1.94, 6.552, 23.59], [3.395, 0.445, 17.944], [0.181, 4.068, 21.829], [7.181, 2.591, 23.212], [8.545, 3.509, 15.986], [5.317, 0.183, 19.92], [8.931, 6.551, 23.597], [3.66, 6.951, 19.514], [0.139, 1.711, 19.52], [6.927, 2.927, 17.897], [0.635, 5.781, 17.657], [3.748, 5.545, 18.081], [1.935, 3.744, 23.637], [7.185, 1.339, 21.626], [5.46, 9.407, 18.244], [3.69, 6.593, 21.631], [0.174, 1.342, 21.631], [10.333, 5.763, 15.082], [5.434, 5.182, 22.114], [0.179, 9.314, 21.832], [7.184, 6.592, 21.635], [9.06, 5.436, 19.705], [3.68, 9.313, 21.825], [8.929, 3.742, 23.645], [8.714, 4.065, 18.08], [2.041, 4.188, 18.33], [3.683, 7.844, 23.218], [1.82, 9.494, 18.323], [0.181, 7.847, 23.225], [8.931, 5.183, 22.121], [1.927, 0.203, 20.001], [5.433, 1.299, 23.578], [7.182, 7.844, 23.222], [3.68, 1.338, 21.626], [8.909, 0.23, 19.938], [7.184, 9.311, 21.827], [5.433, 6.549, 23.591], [8.93, 9.58, 18.181], [0.18, 2.595, 23.216], [5.387, 2.771, 19.899], [5.432, 10.427, 22.108], [0.183, 6.594, 21.64], [8.929, 8.995, 23.65], [1.93, 10.431, 22.114], [5.429, 3.741, 23.638], [7.233, 6.893, 19.452], [3.638, 8.429, 18.04], [1.907, 9.844, 16.036], [0.113, 8.368, 17.895], [1.93, 1.303, 23.582], [8.93, 10.431, 22.115], [7.078, 1.616, 19.6], [1.934, 5.184, 22.115], [1.941, 2.74, 19.778], [8.928, 1.3, 23.588], [3.134, 1.744, 15.108], [8.791, 2.738, 19.611], [1.861, 7.989, 19.752], [6.913, 1.344, 15.984], [2.079, 7.005, 15.723], [1.454, 8.455, 14.942], [5.46, 5.474, 20.037], [10.059, 0.617, 14.645], [5.652, 2.234, 13.983], [0.34, 8.884, 12.45], [3.976, 10.271, 13.294], [3.75, 3.051, 17.981], [3.513, 0.245, 16.101], [7.931, 1.112, 13.653], [9.636, 4.159, 14.744], [7.09, 5.447, 17.996], [4.424, 7.576, 13.094], [5.229, 10.184, 16.226], [0.324, 2.888, 14.25], [4.031, 1.572, 13.426], [2.076, 3.189, 14.656], [10.352, 7.444, 11.596]]}, "structure_after_r2SCAN": {"cell_angstrom": [10.5, 10.5, 29.0], "elements": "O Si O Si O O Si Si O Si O Si O O O O Si O O O O Si Si O O O Si O O O O O Si O O O O Si O O O O Si O O Si Si Si O O O Si O O Si O O O O O O Si Si O O O O O Si Si Si Si O O O O O Hf O Hf O Hf O O O O Hf O O O Hf O O O Hf Hf O O O O O Hf O O O Hf O O O O O Hf Hf Hf Hf Hf Hf O O Hf O O O O Hf Hf O Hf O O Hf O Hf O O O O Hf Hf Hf O O O O O Pr O Ga O Pr O Ga O O Ga O Ga O O O O Ga Ga O", "tags": "11000111100000111010100001100110101010001001010000001100100111111111110012121112111122121221121111122122122212211212212221221212222211112212121111111111111111111111", "positions_angstrom": [[1.804, 8.665, 13.319], [7.28, 5.009, 12.113], [5.775, 4.204, 5.611], [0.482, 7.724, 6.255], [7.397, 4.171, 7.621], [2.871, 3.881, 10.078], [5.902, 0.903, 10.159], [3.277, 8.913, 12.631], [6.051, 7.876, 17.873], [7.151, 4.893, 6.174], [1.87, 5.605, 8.49], [2.647, 4.184, 8.5], [4.549, 8.046, 6.512], [10.038, 4.964, 7.486], [6.628, 2.262, 9.601], [6.91, 5.115, 10.516], [6.312, 6.53, 9.887], [0.224, 9.252, 5.71], [7.51, 7.654, 9.807], [6.677, 8.81, 7.625], [0.892, 3.991, 15.97], [1.114, 0.074, 6.163], [10.056, 5.0, 5.855], [2.691, 8.866, 8.416], [0.391, 0.531, 7.531], [8.797, 5.543, 12.237], [2.152, 4.048, 11.591], [0.072, 7.45, 7.83], [1.223, 1.496, 5.382], [10.034, 5.685, 9.885], [0.392, 0.326, 11.995], [8.544, 4.627, 5.35], [3.058, 9.909, 9.685], [0.797, 4.043, 5.374], [1.036, 2.758, 11.15], [3.434, 2.932, 5.666], [6.931, 10.18, 9.971], [5.918, 7.465, 7.144], [4.088, 4.281, 7.765], [10.306, 6.548, 5.372], [3.48, 5.131, 12.118], [8.363, 1.619, 7.716], [0.286, 5.98, 8.511], [7.411, 3.486, 12.979], [2.669, 10.062, 6.216], [-0.134, 5.312, 15.915], [9.507, 0.617, 8.338], [7.537, 9.067, 8.971], [5.611, 6.534, 8.436], [2.092, 7.518, 6.203], [8.942, 9.605, 8.443], [4.738, 3.371, 6.569], [-0.849, 0.084, 17.822], [9.872, 1.237, 9.778], [7.131, 2.637, 8.106], [1.788, 3.089, 7.628], [0.947, 5.13, 12.009], [5.706, 2.26, 7.339], [6.842, 6.506, 6.207], [6.025, 5.675, 12.902], [4.47, 0.3, 9.631], [6.464, 2.001, 13.064], [4.593, 6.263, 12.259], [5.092, 6.917, 10.854], [2.452, 3.092, 13.089], [3.066, 8.972, 11.02], [5.838, 1.385, 11.719], [1.918, 0.53, 9.87], [0.71, 1.264, 10.705], [10.189, 6.001, 11.462], [1.808, 2.898, 5.99], [3.081, 8.616, 6.85], [7.612, 9.768, 16.215], [0.782, 8.602, 23.57], [5.979, -0.129, 18.092], [4.282, 8.6, 23.566], [4.338, 7.537, 19.667], [-0.966, 6.481, 19.359], [0.733, 5.06, 19.859], [2.533, 2.203, 23.132], [-0.949, 2.889, 18.02], [2.51, 1.272, 19.494], [7.802, 7.561, 19.663], [9.769, 8.932, 13.956], [2.535, 3.672, 21.741], [6.034, 3.671, 21.75], [4.228, 3.857, 18.367], [0.791, 6.159, 23.515], [2.356, 0.032, 17.93], [-0.968, 3.675, 21.754], [6.032, 2.198, 23.137], [7.64, 2.8, 16.03], [4.187, -0.203, 19.864], [7.782, 6.158, 23.522], [2.537, 6.54, 19.447], [-0.985, 1.312, 19.425], [5.74, 2.468, 17.766], [-0.47, 5.42, 17.528], [2.622, 5.154, 18.006], [0.786, 3.351, 23.562], [6.036, 0.946, 21.551], [4.34, 8.999, 18.204], [2.54, 6.201, 21.556], [-0.975, 0.949, 21.556], [9.06, 5.022, 15.037], [4.285, 4.79, 22.038], [-0.97, 8.921, 21.756], [6.035, 6.199, 21.56], [7.926, 5.027, 19.603], [2.531, 8.92, 21.75], [7.78, 3.35, 23.57], [7.57, 3.608, 17.948], [0.9, 3.806, 18.237], [2.534, 7.452, 23.143], [0.741, 9.081, 18.281], [-0.968, 7.454, 23.15], [7.782, 4.791, 22.046], [0.744, -0.178, 19.908], [4.284, 0.907, 23.502], [6.032, 7.451, 23.146], [2.531, 0.946, 21.55], [7.862, -0.179, 19.854], [6.034, 8.918, 21.752], [4.284, 6.156, 23.516], [7.756, 9.092, 18.165], [-0.969, 2.203, 23.14], [4.248, 2.399, 19.827], [4.283, 10.034, 22.033], [-0.966, 6.201, 21.564], [7.78, 8.602, 23.574], [0.781, 10.038, 22.039], [4.28, 3.349, 23.563], [6.099, 6.434, 19.374], [2.523, 8.005, 17.971], [0.973, 9.454, 16.048], [-0.984, 8.008, 17.87], [0.78, 0.911, 23.507], [7.781, 10.038, 22.04], [5.919, 1.226, 19.517], [0.785, 4.791, 22.04], [0.806, 2.359, 19.711], [7.778, 0.908, 23.513], [2.317, 1.448, 15.027], [7.635, 2.316, 19.496], [0.746, 7.592, 19.701], [5.984, 0.836, 15.921], [0.799, 6.497, 15.408], [0.728, 8.131, 14.769], [4.326, 5.063, 19.946], [9.421, 0.25, 15.354], [5.132, 2.262, 13.993], [0.148, 9.108, 12.331], [3.839, 10.346, 13.134], [2.594, 2.647, 17.903], [2.533, -0.034, 16.095], [7.458, 1.091, 13.916], [8.469, 3.372, 14.477], [5.957, 5.0, 17.899], [4.147, 7.615, 13.077], [4.185, 9.774, 16.184], [-0.513, 2.334, 14.196], [3.479, 1.583, 13.518], [1.18, 2.888, 14.513], [10.386, 7.582, 11.501]]}, "notes_on_the_results": {"known_limit": "Where our DFT code holds a lanthanide's 4f shell in the core, it uses pslibrary's PAW files with an added f projector. That projector was set by agreement with VASP, so a repeat in VASP isn't wholly independent. "}, "run_times": ["melt and quench of 2 cells with the learned potential PET-MAD, 64 runs (164 atoms): 2,189 to 5,315 s each on 4 vCPUs (AMD EPYC, Intel Xeon).", "r²SCAN relaxation in our DFT code, 127 runs (164 atoms): 112 to 1,288 s each on 16 vCPUs (AMD EPYC, Intel Xeon).", "HSE06 single point in our DFT code, 4 runs (164 atoms): 423 to 804 s each on 16 vCPUs (AMD EPYC, Intel Xeon).", "r²SCAN relaxation in our DFT code (164 atoms): 599 s on 16 vCPUs (AMD EPYC)."]}